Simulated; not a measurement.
{"formula": "Sr3B2N4", "space_group": "Pm-3m", "property": "Seebeck coefficient against doping and temperature", "of": {"carriers": "holes"}, "method": {"name": "Boltzmann equation at a constant relaxation time, on r²SCAN's bands with spin–orbit coupling", "program": "The DFT code and BoltzTraP2 26.3.1", "known_error": "In our only tests with gaps over 1 eV in r²SCAN, on three oxides and TiCoSb, whose gaps reach 2.2 eV, it fell short of all 14 measured coefficients, typically by a third."}, "notes": ["BoltzTraP2 interpolated the bands from 31 k-points that symmetry leaves distinct, and misses further points near the edges by about 1 meV.", "Each mass is that of one parabolic band with as many holes and the same conductivity or Seebeck coefficient.", "While one sign of carrier conducts, the coefficient depends on how the relaxation time changes with energy, and not on its length. The second set of values has scattering in proportion to the density of states, which in doped crystals missed measurements by more, nearly always falling short, and sometimes had the wrong sign.", "The highest power factor is sought among the dopings of 10¹⁷ to 10²¹ per cm³ that give the coefficient the carriers' own sign, and leave the Fermi level within 0.5 eV of the gap.", "Doping only moves the Fermi level in the static crystal's bands, which is crude at 10²¹ per cm³. Phonon drag and polarons are left out, and whether the crystal can be so doped or so heated isn't calculated.", "The remaining notes are on the crystal's structure and ground state.", "The gap in r²SCAN is typically 20 to 30% too narrow, by our tests."], "caution": "The crystal's structure or ground state is in some doubt; see the notes after the results.", "values": {"net_doping_per_cm3": [1e+18, 1e+19, 1e+20, 1e+21], "seebeck_coefficient_microvolt_per_K": {"300 K": [571, 374, 190, 58], "600 K": [667, 469, 275, 106], "900 K": [719, 521, 324, 141]}, "seebeck_coefficient_with_scattering_by_density_of_states_microvolt_per_K": {"300 K": [500, 305, 133, 19], "600 K": [600, 402, 211, 48], "900 K": [654, 456, 260, 80]}, "conductivity_over_relaxation_time_1e18_per_ohm_m_s": {"300 K": [0.028, 0.28, 2.7, 23], "600 K": [0.024, 0.24, 2.4, 20], "900 K": [0.02, 0.2, 2.0, 16]}, "fermi_level_below_the_valence_band_top_eV": {"300 K": [-0.1, -0.04, 0.03, 0.17], "600 K": [-0.27, -0.15, -0.02, 0.15], "900 K": [-0.47, -0.29, -0.1, 0.11]}, "conductivity_mass_in_electron_masses": {"300 K": [1.0, 1.0, 1.0, 1.3], "600 K": [1.2, 1.2, 1.2, 1.4], "900 K": [1.4, 1.4, 1.4, 1.7]}, "seebeck_mass_in_electron_masses": {"300 K": [1.8, 1.8, 1.9, 2.0], "600 K": [1.9, 1.9, 1.9, 1.9], "900 K": [1.9, 1.9, 1.9, 1.9]}, "highest_power_factor_over_relaxation_time_1e10_W_per_m_K2_s": {"300 K": 11, "600 K": 25, "900 K": 34}, "doping_at_that_power_factor_per_cm3": {"300 K": 2e+20, "600 K": 5e+20, "900 K": 6e+20}, "seebeck_coefficient_at_that_power_factor_microvolt_per_K": {"300 K": 135, "600 K": 156, "900 K": 175}, "gap_of_these_bands_eV": 2.41}, "structure": {"cell": {"a": 7.635}, "sites": [["Sr", "1a", 0, 0, 0], ["Sr", "8g", 0.263, 0.263, 0.263], ["B", "3c", 0, 0.5, 0.5], ["B", "3d", 0.5, 0, 0], ["N", "6e", 0.325, 0, 0], ["N", "6f", 0.1753, 0.5, 0.5]], "relaxed_in": "r²SCAN", "starting_structure": "a calculated one from the Materials Project"}, "ground_state": {"method": "r²SCAN", "program": "dft", "energy_above_hull_meV_per_atom": 7, "magnetic_order": "none"}, "notes_on_the_results": {"notes": ["The bands have a gap of 2.41 eV, against a gap of 2.42 eV without spin–orbit coupling.", "Within 0.3 eV of their top, the valence bands have maxima at Γ (one valley, shared by 2 bands) and at Γ (one valley, 0.03 eV lower).", "The remaining notes are on the crystal's structure and ground state.", "The crystal lies 7 meV per atom above another structure of this formula, one from OQMD in space group P2_12_12_1."]}, "run_times": {"this_property": ["r²SCAN+SOC single point with band energies, 3 runs (27 atoms, 3×3×3 k-mesh): from 16 s (bands at 10 k-points) to 35 s (bands at 33 k-points) on 16 vCPUs, summing to 67 s.", "BoltzTraP2, band interpolation and Boltzmann transport (27 atoms, 15 bands, 31 irreducible k-points): 3 s on 4 vCPUs (Intel Xeon).", "BoltzTraP2, band interpolation and search for valleys (27 atoms, 15 bands, 31 irreducible k-points): 2 s on 4 vCPUs (Intel Xeon).", "Together these used 18 vCPU-minutes."]}}